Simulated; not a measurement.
{"formula": "CaYAu4", "space_group": "Amm2", "property": "plasma frequency and Fermi velocity", "method": {"name": "r²SCAN", "program": "The DFT code and BoltzTraP2 26.3.1", "known_error": "In our tests on 28 metals, its plasma frequencies missed the measured ones by 13% in the median and were mostly too high, most of all in the magnets Fe and FeSn, at 1.7 and 2.6 times the measured."}, "notes": ["BoltzTraP2 interpolated the bands from 288 irreducible k-points. The sums over the Fermi surface are at 300 K, without spin–orbit coupling. The plasma frequency is Drude's, unscreened. All electrons are taken to have one mean free path λ, which isn't calculated. Correlations that make electrons heavier are left out."], "structure": {"cell": {"a": 4.821, "b": 3.803, "c": 14.036}, "sites": [["Ca", "2a", 0, 0, 0], ["Y", "2b", 0.5, 0, 0.2103], ["Au", "2a", 0, 0, 0.3305], ["Au", "2a", 0, 0, 0.6695], ["Au", "2b", 0.5, 0, 0.5419], ["Au", "2b", 0.5, 0, 0.8759]], "relaxed_in": "r²SCAN", "starting_structure": "a calculated one from the Alexandria database"}, "values": {"plasma_frequency_eV": 4.49, "rms_fermi_velocity_1e5_m_per_s": 5.74, "resistivity_times_mean_free_path_1e-16_ohm_m2": 15.5, "lowest_plasma_frequency_eV": 4.06, "highest_plasma_frequency_eV": 4.89, "resistivity_times_mean_free_path_along_best_axis_1e-16_ohm_m2": 11.6, "resistivity_times_mean_free_path_along_worst_axis_1e-16_ohm_m2": 22.0}, "ground_state": {"method": "r²SCAN", "program": "dft", "energy_above_hull_meV_per_atom": 109, "magnetic_order": "none"}, "notes_on_the_results": {"notes": ["The plasma frequency is 4.89 eV along b, 4.47 along a and 4.06 along c, with a root mean square of 4.49. On their own k-mesh, these sums have 0.50 states per eV and atom at the Fermi level.", "The resistivity times λ is 11.6 × 10⁻¹⁶ Ω m² along b, 16.2 along a and 22.0 along c, with a harmonic mean of 15.5."]}, "run_times": {"this_property": ["r²SCAN single point with band energies (6 atoms, 320 k-points, bands at 116 k-points): 30 s on 4 vCPUs (Intel Xeon).", "r²SCAN single point with band energies, 2 runs (6 atoms, 320 k-points): 8 s (bands at 288 k-points) and 13 s (bands at 320 k-points) on 16 vCPUs (AMD EPYC).", "BoltzTraP2, band interpolation and Boltzmann transport, 2 runs (6 atoms): 8 s (4 bands, 288 irreducible k-points) and 9 s (5 bands, 116 irreducible k-points) on 4 vCPUs (AMD EPYC).", "Together these used 8.7 vCPU-minutes."]}}